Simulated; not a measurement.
{"material": "amorphous Sr₀.₈Nb₀.₂O₁.₃ on GaN", "family": "amorphous insulators on GaN and silicon carbide", "design": {"channel": "GaN", "host": "Sr", "guest": "Nb", "share": 0.2, "nitrogen": 0}, "what": "one cell of amorphous Sr₀.₈Nb₀.₂O₁.₃", "formula": "Nb8Sr32O52", "method": "Quenched from the melt with the learned potential PET-MAD, which also gave the vibrations, and relaxed with its cell in r²SCAN (our DFT code). The gap with vibrations is from one snapshot, so its difference from the gap at rest is noisy. A gap is at Γ. It passes over one filled level for every 20 anions, and up to as many empty ones that are spread over fewer than ten atoms. The optical permittivity is from r²SCAN in VASP.", "check_against_measurements": {"summary": "Barriers for holes were compared with 18 photoemission values from three groups, mostly of simple oxides on GaN. A change of insulator within one group's values was 0.63 eV off, against 1.03 eV for predicting no change, but among the metal oxides alone it was hardly better than predicting no change. Barriers for electrons failed the same check (1.6 eV off, no better than no change), and oxynitrides, the interface's own dipole and the other properties are unchecked.", "properties": {"barrier for holes": {"bar": "missed, with an error in a change of 0.63 eV, where 0.5 was allowed and predicting no change gives 1.03", "least_change_taken_as_resolved": "0.65 eV"}}, "failed": {"barrier for electrons": "an error in a change of 1.63 eV, against a bar of 0.50 and 1.60 for predicting no change"}}, "known_limit": "Against 12 measured cases on GaN and SiC, ten of this method's conduction edges were within about 0.8 eV, as often high as low. MgO's was about 3 eV too low, and that of an oxide of Al and Ti 1.5 eV too high. So a change in the barrier for electrons between insulators was no better than predicting none.", "caveats": ["By our own rule, a cell is partly crystallised if its cations' strongest Bragg peak is over half a perfect crystal's. Glassy ones have 0.15 to 0.4 of it, and some lie between.", "The hybrid's gaps of these glasses can miss those of real films by about 2 eV either way. Silica's is 9.9 eV against a measured 8.9 (Afanas'ev and Stesmans, 2000), and MgO's barriers on GaN are 2.3 eV for holes and 0.1 for electrons, against a measured 1.2 and 2.8 (Supardan and colleagues, 2019)."], "quench_ps": 13.8, "partly_crystallised": false, "gap_ev": {"r2scan": 2.819, "hse06": 3.748, "dielectric_dependent_pbe0": 5.049, "dielectric_dependent_pbe0_with_vibrations": 4.908}, "cations": {"Nb": {"anions_around": 4.625, "median_bond_angstrom": 1.882}, "Sr": {"anions_around": 5.5, "median_bond_angstrom": 2.532}}, "largest_force_left_ev_angstrom": 0.051, "structure_from_learned_potential": {"lattice_angstrom": [[12.18, 0.0, 0.0], [0.0, 12.18, 0.0], [0.0, 0.0, 12.18]], "sites_fractional": [["O", 0.5565, 0.7614, 0.7023], ["Sr", 0.2778, 0.5032, 0.5126], ["Sr", 0.5926, 0.6863, 0.4898], ["Sr", 0.6934, 0.3936, 0.9602], ["O", 0.6248, 0.2449, 0.3784], ["Sr", 0.1106, 0.9261, 0.1517], ["Sr", 0.619, 0.2401, 0.1885], ["Sr", 0.2325, 0.5727, 0.0412], ["O", 0.7805, 0.5417, 0.0736], ["Sr", 0.4337, 0.4281, 0.2738], ["O", 0.5652, 0.9771, 0.8047], ["O", 0.372, 0.5813, 0.1657], ["O", 0.1612, 0.5884, 0.3654], ["Nb", 0.2253, 0.426, 0.7759], ["Sr", 0.1249, 0.7412, 0.8303], ["O", 0.3999, 0.8611, 0.2308], ["O", 0.3654, 0.8403, 0.493], ["O", 0.2173, 0.7937, 0.0195], ["O", 0.2219, 0.0134, 0.5714], ["Sr", 0.1062, 0.247, 0.0267], ["Sr", 0.3242, 0.6939, 0.3207], ["O", 0.6373, 0.7865, 0.1629], ["O", 0.7776, 0.3591, 0.55], ["Sr", 0.0224, 0.7266, 0.3458], ["O", 0.6125, 0.4422, 0.1665], ["O", 0.8113, 0.3428, 0.2219], ["O", 0.011, 0.0828, 0.9122], ["Sr", 0.9856, 0.3225, 0.6101], ["O", 0.0256, 0.8788, 0.7409], ["O", 0.1723, 0.1018, 0.1338], ["Nb", 0.6453, 0.8501, 0.7906], ["O", 0.181, 0.3494, 0.6513], ["O", 0.2848, 0.9002, 0.8206], ["O", 0.7841, 0.0759, 0.8698], ["O", 0.6902, 0.53, 0.359], ["Sr", 0.4292, 0.3137, 0.9781], ["Sr", 0.0522, 0.4466, 0.272], ["O", 0.1712, 0.8774, 0.346], ["O", 0.5848, 0.0275, 0.2034], ["O", 0.4407, 0.7437, 0.93], ["Sr", 0.6191, 0.1824, 0.754], ["Sr", 0.3283, 0.2024, 0.5408], ["O", 0.2515, 0.322, 0.8845], ["O", 0.5979, 0.8661, 0.3841], ["Sr", 0.3545, 0.0918, 0.1866], ["Sr", 0.8563, 0.6728, 0.7206], ["Sr", 0.9065, 0.9478, 0.5888], ["O", 0.9115, 0.4932, 0.6711], ["O", 0.1363, 0.5357, 0.8375], ["Sr", 0.6159, 0.0268, 0.9953], ["Nb", 0.7533, 0.4302, 0.6908], ["Sr", 0.5895, 0.0724, 0.4493], ["O", 0.3782, 0.3552, 0.4522], ["Nb", 0.758, 0.4848, 0.2225], ["Sr", 0.5385, 0.6174, 0.0706], ["Nb", 0.548, 0.8822, 0.2402], ["O", 0.3565, 0.0599, 0.387], ["O", 0.7015, 0.8224, 0.9302], ["Sr", 0.9529, 0.4995, 0.9416], ["O", 0.8919, 0.574, 0.2674], ["Nb", 0.2721, 0.9455, 0.4416], ["Sr", 0.5287, 0.5608, 0.7676], ["Sr", 0.8588, 0.5361, 0.4707], ["Sr", 0.802, 0.8827, 0.3414], ["Nb", 0.3461, 0.8566, 0.9563], ["Sr", 0.9012, 0.9073, 0.8884], ["Sr", 0.5775, 0.3978, 0.4918], ["O", 0.7976, 0.2874, 0.7657], ["O", 0.7963, 0.0412, 0.4504], ["O", 0.9686, 0.1409, 0.7026], ["Sr", 0.1336, 0.035, 0.7591], ["O", 0.95, 0.7092, 0.9137], ["O", 0.8866, 0.7675, 0.4849], ["Sr", 0.4165, 0.9331, 0.6702], ["O", 0.3408, 0.504, 0.7191], ["O", 0.6982, 0.5646, 0.6105], ["O", 0.4175, 0.9733, 0.0213], ["O", 0.6014, 0.3801, 0.7035], ["Nb", 0.8992, 0.1746, 0.8417], ["O", 0.937, 0.8462, 0.1982], ["O", 0.7758, 0.8682, 0.7163], ["O", 0.9812, 0.3586, 0.4262], ["O", 0.9333, 0.2948, 0.9339], ["Sr", 0.8244, 0.2372, 0.3976], ["O", 0.5141, 0.4806, 0.9382], ["O", 0.5955, 0.2143, 0.9585], ["Sr", 0.83, 0.7279, 0.0822], ["O", 0.7535, 0.5232, 0.8235], ["O", 0.4253, 0.2666, 0.1618], ["O", 0.4417, 0.5858, 0.4384], ["O", 0.0959, 0.4443, 0.0783], ["O", 0.4854, 0.1096, 0.615]]}, "structure_after_r2scan": {"lattice_angstrom": [[11.95, 0.18, 0.092], [0.18, 11.708, 0.052], [0.092, 0.052, 12.806]], "sites_fractional": [["O", 0.5396, 0.7607, 0.7046], ["Sr", 0.2693, 0.512, 0.5098], ["Sr", 0.5645, 0.7182, 0.5112], ["Sr", 0.7113, 0.3922, 0.9437], ["O", 0.6114, 0.2503, 0.3577], ["Sr", 0.1308, 0.908, 0.1499], ["Sr", 0.6354, 0.2292, 0.1767], ["Sr", 0.2792, 0.5521, 0.0478], ["O", 0.7886, 0.5405, 0.0677], ["Sr", 0.4489, 0.4086, 0.272], ["O", 0.5697, 0.9708, 0.8032], ["O", 0.3984, 0.5825, 0.1787], ["O", 0.1718, 0.5834, 0.3595], ["Nb", 0.1944, 0.4327, 0.7741], ["Sr", 0.1424, 0.726, 0.8353], ["O", 0.413, 0.8684, 0.2256], ["O", 0.3829, 0.8458, 0.4967], ["O", 0.2531, 0.7768, 0.0106], ["O", 0.2172, 0.0118, 0.5693], ["Sr", 0.1047, 0.2305, 0.0245], ["Sr", 0.3375, 0.6933, 0.3186], ["O", 0.6488, 0.7601, 0.1756], ["O", 0.7502, 0.3342, 0.5696], ["Sr", 0.0294, 0.7267, 0.3391], ["O", 0.6284, 0.4327, 0.154], ["O", 0.8355, 0.3278, 0.2153], ["O", 0.0144, 0.0837, 0.9046], ["Sr", 0.9703, 0.3333, 0.6107], ["O", 0.0237, 0.857, 0.7419], ["O", 0.1735, 0.0929, 0.1378], ["Nb", 0.6347, 0.8266, 0.8066], ["O", 0.1797, 0.3612, 0.6455], ["O", 0.2902, 0.8989, 0.82], ["O", 0.7861, 0.0806, 0.8602], ["O", 0.7046, 0.4963, 0.3466], ["Sr", 0.4202, 0.2986, 0.9717], ["Sr", 0.0662, 0.4324, 0.281], ["O", 0.1861, 0.8733, 0.35], ["O", 0.6142, 0.0151, 0.1818], ["O", 0.4884, 0.7636, 0.9145], ["Sr", 0.6239, 0.1874, 0.7415], ["Sr", 0.3159, 0.2089, 0.5479], ["O", 0.2358, 0.3249, 0.874], ["O", 0.6062, 0.8761, 0.3757], ["Sr", 0.3561, 0.0866, 0.1927], ["Sr", 0.8808, 0.6515, 0.7742], ["Sr", 0.8868, 0.9221, 0.5945], ["O", 0.8774, 0.5078, 0.6516], ["O", 0.0669, 0.5147, 0.8166], ["Sr", 0.6196, 0.0296, 0.982], ["Nb", 0.7247, 0.4478, 0.6781], ["Sr", 0.5803, 0.0816, 0.4502], ["O", 0.3665, 0.3547, 0.4452], ["Nb", 0.7724, 0.4735, 0.2144], ["Sr", 0.5584, 0.6096, 0.0683], ["Nb", 0.5652, 0.8763, 0.2361], ["O", 0.3533, 0.068, 0.3903], ["O", 0.7103, 0.8268, 0.9381], ["Sr", 0.9768, 0.497, 0.9958], ["O", 0.902, 0.5734, 0.2491], ["Nb", 0.2767, 0.9473, 0.4457], ["Sr", 0.4924, 0.5657, 0.7837], ["Sr", 0.8452, 0.56, 0.4647], ["Sr", 0.8126, 0.9099, 0.3379], ["Nb", 0.3652, 0.8602, 0.9442], ["Sr", 0.9013, 0.9051, 0.8869], ["Sr", 0.5629, 0.4078, 0.487], ["O", 0.7956, 0.307, 0.7754], ["O", 0.7911, 0.0503, 0.4656], ["O", 0.9724, 0.1562, 0.7101], ["Sr", 0.1261, 0.0267, 0.75], ["O", 0.9745, 0.7113, 0.9441], ["O", 0.8861, 0.7758, 0.4634], ["Sr", 0.4191, 0.9369, 0.6721], ["O", 0.2866, 0.555, 0.7494], ["O", 0.6683, 0.5593, 0.5819], ["O", 0.4113, 0.9875, 0.0111], ["O", 0.5732, 0.3901, 0.7063], ["Nb", 0.8973, 0.187, 0.841], ["O", 0.9508, 0.8543, 0.2043], ["O", 0.7681, 0.8323, 0.7295], ["O", 0.9657, 0.381, 0.435], ["O", 0.9208, 0.2995, 0.9468], ["Sr", 0.8118, 0.2525, 0.404], ["O", 0.4525, 0.4945, 0.9522], ["O", 0.5995, 0.2234, 0.9408], ["Sr", 0.8422, 0.7329, 0.097], ["O", 0.7105, 0.5464, 0.8086], ["O", 0.4362, 0.2576, 0.1497], ["O", 0.442, 0.5886, 0.4478], ["O", 0.1267, 0.4281, 0.0943], ["O", 0.4831, 0.1167, 0.6139]]}, "run_times": ["r²SCAN and HSE06 on the channel's crystal in our DFT code (4 atoms): 11 s on 16 vCPUs (Intel Xeon).", "melt, quench and vibrations of the glass with PET-MAD, 6 runs (92 atoms): 644 to 1,434 s each on 4 vCPUs (AMD EPYC, Intel Xeon).", "r²SCAN relaxation of the glass in our DFT code, 6 runs (92 atoms): 172 to 766 s each on 16 vCPUs (AMD EPYC, Intel Xeon).", "levels of the glass in our DFT code, once with HSE06 and twice with dielectric-dependent PBE0, 6 runs (92 atoms): 350 to 508 s each on 16 vCPUs (AMD EPYC, Intel Xeon).", "melt and quench of the insulator on the channel with PET-MAD, 10 runs (292 atoms): 1,254 to 6,199 s each on 16 vCPUs (AMD EPYC).", "r²SCAN relaxation of the stack in our DFT code, 10 runs (382 atoms): 748 to 1,547 s each on 16 vCPUs (Intel Xeon)."]}